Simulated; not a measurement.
{"material": "A monolayer of Ga₂S₂Se (S–Ga–Se–Ga–S from the bottom), of α-In₂Se₃'s type", "series": ["Monolayers of α-In₂Se₃'s type, with X–Ga–Se–Ga–X from the bottom: the element X changes", "Monolayers of α-In₂Se₃'s type, with S–X–Se–X–S from the bottom: the element X changes", "Monolayers of α-In₂Se₃'s type, with S–Ga–X–Ga–S from the bottom: the element X changes", "Monolayers of α-In₂Se₃'s type, with S–X–Se–Ga–S from the bottom: the element X changes", "Monolayers of α-In₂Se₃'s type, with S–Ga–Se–X–S from the bottom: the element X changes", "Monolayers of α-In₂Se₃'s type, with S–Ga–Se–Ga–X from the bottom: the element X changes"], "method": "Plane-wave PAW DFT in VASP, with static nuclei and a dipole correction, for a free-standing layer. It's relaxed in r²SCAN+rVV10 at 600 eV and 9×9 k-points, and everything is relaxed again in each of r²SCAN, PBEsol and LDA. The polar form's lattice is relaxed. HSE06 gives single points on the r²SCAN+rVV10 structures, at 350 eV and 9×9 k-points. Levels are generalised Kohn–Sham ones, on the mesh and the lines of symmetry, or for HSE06 on its mesh and at the main method's edges and valleys. Spin–orbit coupling is left out unless it's named, and starts with spin were tried in r²SCAN+rVV10. The layer's type of structure is assumed, and it may never have been made in that form. The polar form is tested by shaking it and relaxing it again without symmetry, in one cell. A reversal is the same in every cell, on the polar form's lattice. Its path is a climbing-image elastic band without symmetry, by way of the lowest of several forms that lie midway between the polarities. Any other of those that lies under that band's top gets a band too, and the lowest top, to within 1%, is the barrier. It's tested for a lower way beside it, by its curvatures or, if it's a midway form, by a shake. HSE06's barrier is only the highest of its energies at the summits and wells of r²SCAN+rVV10's path, and not its own saddle's. Real layers switch by nuclei and moving walls, so the barrier gives no coercive field or Curie temperature. The FFT grids are set by hand, so that compared runs share them, and VASP warns wherever one is under its accurate size.", "definitions": "The cell is hexagonal, with 5 atoms. In the polar form the planes are stacked as AbBcA from the bottom, so that the lower metal is fourfold and the upper one sixfold, and reversal swaps those. The polar shift is the middle anion's height over the metals' mean. A metal counts as sixfold if its second distance to that anion is under 1.38 times its first, unless both metals' are over 1.3 times and they have slid over 0.3 of the lattice constant from the stacking AbCaB. The potential's step is the electrostatic potential in the vacuum above less that below, and so is positive where the dipole points up. An electron's vacuum level is that much higher below than above. The polarisation is the dipole per area, which is ε₀ times the step. The barrier is the top of the path over the polar form, with that form's lattice held.", "known_errors": ["Against measurements, r²SCAN+rVV10's mean absolute error, as a share of their mean, is 0.4% for lattice constants (16 values; 8% in changes between like cases, with 15 of 16 the right way; mark met); 21% for polar displacements in the types of NbOI₂ and CuInP₂S₆ (8 values, mostly too low; 33% in changes between like cases, with 5 of 5 the right way; mark missed); 5% for the metals' pairing in NbOI₂'s type (3 values, mostly too high; 16% in changes between like cases, with 3 of 3 the right way; mark met); and it's right on whether one cell is polar, antipolar or centred for 17 of 17 compounds (mark met). The marks are our own, and were set beforehand. Nearly all those measurements are of bulk crystals, and some at room temperature. They don't include the lattices of SnS, SnSe, GeS or GeSe, on which the methods differ far more.", "Polarisations and barriers weren't checked against measurements. In an early sample of these monolayers, r²SCAN+rVV10's barriers differ from the RPA's by 4.6% (4 cases, mostly above, and 8% at worst). A barrier depends steeply on the lattice. Repeats with other shakes and four times the search found no lower form, and moved the relaxed barriers by up to 0.2 meV a cell in SnS, GeSe and In₂Se₃, and 2.5 meV (0.9%) in CuInP₂S₆.", "In an early sample, Quantum ESPRESSO differs from VASP by 0.1% (2 cases, mostly below, and 0.8% at worst) in the polarisation, and 3.0% (2 cases, and 47% at worst) in the barrier. Each such percentage is the sum of the differences' sizes over the sum of the values'. A later case can differ by more than the sample's worst.", "Band edges and gaps weren't checked against measurements. These methods' gaps, HSE06's included, are usually under a free layer's quasiparticle gap."], "doubts": ["Some of these results are doubtful; see the notes after them."], "verdict": {"r²SCAN+rVV10": "The polar form is a local minimum.", "r²SCAN": "The polar form is a local minimum.", "PBEsol": "The polar form is a local minimum.", "LDA": "The polar form is a local minimum.", "methods_agree_on_whether_it_has_a_stable_polar_form": "yes"}, "form_relaxed_from_a_polar_start": {"r²SCAN+rVV10": {"lattice_A": [3.642], "thickness_A": 6.1, "polar_shift_A": 0.338}, "r²SCAN": {"lattice_A": [3.657], "thickness_A": 6.09, "polar_shift_A": 0.34}, "PBEsol": {"lattice_A": [3.635], "thickness_A": 6.11, "polar_shift_A": 0.352}, "LDA": {"lattice_A": [3.603], "thickness_A": 6.07, "polar_shift_A": 0.35}, "r²SCAN+rVV10_bonds_A": ["Ga: 1 Se at 2.32, 3 S at 2.34", "Ga: 3 S at 2.38, 3 Se at 2.67"], "polarisation_pC_per_m": {"r²SCAN+rVV10": -12.81, "r²SCAN": -12.68, "PBEsol": -11.68, "LDA": -11.93, "HSE06": -13.34}, "potential's_step_V": {"r²SCAN+rVV10": -1.446, "r²SCAN": -1.432, "PBEsol": -1.319, "LDA": -1.347, "HSE06": -1.507}, "gap_eV": {"r²SCAN+rVV10": 1.405, "r²SCAN": 1.375, "PBEsol": 0.946, "PBEsol with spin–orbit coupling": 0.82, "LDA": 0.948, "HSE06": 1.855}, "valence_and_conduction_edges_against_the_vacuum_above_eV": {"r²SCAN+rVV10": [-6.509, -5.104], "r²SCAN": [-6.513, -5.138], "PBEsol": [-6.16, -5.214], "PBEsol with spin–orbit coupling": [-6.03, -5.21], "LDA": [-6.306, -5.357], "HSE06": [-6.799, -4.944]}, "their_places": {"r²SCAN+rVV10": ["0.16 of the way from Γ to M", "Γ"], "PBEsol with spin–orbit coupling": ["Γ", "Γ"], "HSE06": ["0.16 of the way from Γ to M", "Γ"]}}, "other_forms'_energies_on_that_lattice_meV_per_cell": {"with sixfold metals and the middle anion centred (AbCaB)": {"r²SCAN+rVV10": 316.81, "r²SCAN": 365.54, "PBEsol": 212.31, "LDA": 202.07, "HSE06": 360.53}, "with both metals fourfold": {"r²SCAN+rVV10": 68.34, "r²SCAN": 54.78, "PBEsol": 91.0}, "polar, but stacked as AbBaC": {"r²SCAN+rVV10": 0.59, "r²SCAN": -0.03, "PBEsol": 2.63, "LDA": 4.09}, "with sixfold metals and the middle anion off-centre": {"PBEsol": 67.91, "LDA": 57.14}}, "other_forms'_energies_on_their_own_lattices_meV_per_cell": {"with sixfold metals and the middle anion centred (AbCaB)": {"r²SCAN+rVV10": 282.59, "r²SCAN": 329.1, "PBEsol": 175.9, "LDA": 161.24}, "with sixfold metals and the middle anion off-centre": {"r²SCAN+rVV10": 115.18, "PBEsol": 51.33, "LDA": 47.55}, "with both metals fourfold": {"r²SCAN+rVV10": 62.14, "r²SCAN": 47.75, "PBEsol": 87.03}, "polar, but stacked as AbBaC": {"r²SCAN+rVV10": 0.46, "r²SCAN": -0.13, "PBEsol": 2.45, "LDA": 3.9}}, "reversal_with_the_lattice_held": {"barrier_meV_per_cell": {"r²SCAN+rVV10": 70.39, "r²SCAN": 58.9, "PBEsol": 67.91, "LDA": 62.82, "HSE06": 56.51}, "methods_agree_that_the_top_is_above_the_polar_form": "yes", "route": {"r²SCAN+rVV10": "By the form with both metals fourfold, with a top on each side of that.", "r²SCAN": "By the form with both metals fourfold, with a top on each side of that.", "PBEsol": "By the form with sixfold metals and the middle anion off-centre, which is its top to within 0.5 meV.", "LDA": "By the form with sixfold metals and the middle anion off-centre, which is its top to within 0.5 meV."}, "r²SCAN+rVV10_path": {"note": "The second half is the first one's image.", "distance_over_all_atoms_A": [0.0, 0.31, 0.54, 0.82, 1.1, 1.4, 1.61, 2.11], "energy_meV_per_cell": [0.0, 6.5, 17.0, 36.5, 55.5, 67.6, 70.4, 68.3], "polar_shift_A": [0.34, 0.33, 0.31, 0.28, 0.22, 0.16, 0.11, 0.0], "potential's_step_V": [-1.45, -1.42, -1.34, -1.18, -0.94, -0.65, -0.45, 0.0], "bonds_at_the_top_A": ["Ga: 1 Se at 2.31, 1 S at 2.32, 1 S at 2.34, 1 S at 2.36", "Ga: 1 S at 2.32, 1 Se at 2.36, 1 S at 2.37, 1 S at 2.38, 1 Se at 3.17, 1 Se at 3.27"], "largest_force_left_at_the_top_eV_per_A": 0.015}}, "other_forms_in_larger_cells": {"search": "The learned potential PET-MAD relaxed 96 shaken starts in cells of 1×1, 2×1, 1×2, 3×1 and 2×2, on the polar form's lattice. r²SCAN+rVV10 then roughly relaxed its lowest other forms, which can lead back to one that is listed above.", "r²SCAN+rVV10": [{"cell": "1×2", "energy_over_the_polar_form_meV_per_cell": 51.0, "space_group_within_0.1_A": "Pm", "size_of_its_step_V": 1.09, "thickness_A": 6.95}, {"cell": "1×1", "energy_over_the_polar_form_meV_per_cell": 48.0, "space_group_within_0.1_A": "Cm", "size_of_its_step_V": 0.78, "thickness_A": 6.1}]}, "r²SCAN+rVV10_structure_relaxed_from_a_polar_start": {"cell_A": [[3.154, -1.821, 0.0], [3.154, 1.821, 0.0], [0.0, 0.0, 21.0]], "fractional_positions": {"S": "0.0000 0.0000 0.3549; 0.0000 0.0000 0.6452", "Ga": "0.3333 0.3333 0.4037; 0.6667 0.6667 0.5920", "Se": "0.3333 0.3333 0.5140"}}, "notes_on_the_results": {"doubts": ["In LDA the gap closes with no polar shift or at the top, so those energies depend more on the k-mesh."]}, "run_times": ["r²SCAN+rVV10 relaxation in VASP, 6 runs (5 atoms): 213 to 1,399 s each on 8 vCPUs (AMD EPYC, Intel Xeon).", "r²SCAN+rVV10 single point and bands in VASP (5 atoms): 129 s on 16 vCPUs (AMD EPYC).", "r²SCAN+rVV10 relaxation in VASP, 12 runs (5 atoms): 198 to 1,885 s each on 16 vCPUs (AMD EPYC, Intel Xeon).", "r²SCAN+rVV10 elastic band in VASP, 2 runs (5 atoms): 1,909 to 1,962 s each on 32 vCPUs (AMD EPYC, Intel Xeon).", "r²SCAN relaxation in VASP, 5 runs (5 atoms): 134 to 363 s each on 8 vCPUs (AMD EPYC).", "r²SCAN single point and bands in VASP (5 atoms): 115 s on 16 vCPUs (AMD EPYC).", "r²SCAN relaxation in VASP, 9 runs (5 atoms): 332 to 1,408 s each on 16 vCPUs (AMD EPYC, Intel Xeon).", "r²SCAN elastic band in VASP, 2 runs (5 atoms): 638 to 1,816 s each on 32 vCPUs (AMD EPYC, Intel Xeon).", "PBEsol relaxation in VASP, 13 runs (5 atoms): 50 to 805 s each on 8 vCPUs (AMD EPYC, Intel Xeon).", "PBEsol single point and bands in VASP (5 atoms): 135 s on 8 vCPUs (AMD EPYC).", "PBEsol single point and bands with spin–orbit coupling in VASP (5 atoms): 220 s on 16 vCPUs (AMD EPYC).", "PBEsol elastic band in VASP (5 atoms): 619 s on 32 vCPUs (AMD EPYC).", "LDA relaxation in VASP, 13 runs (5 atoms): 49 to 796 s each on 8 vCPUs (AMD EPYC, Intel Xeon).", "LDA single point and bands in VASP (5 atoms): 133 s on 8 vCPUs (AMD EPYC).", "LDA elastic band in VASP (5 atoms): 860 s on 32 vCPUs (AMD EPYC).", "HSE06 single point in VASP, 4 runs (5 atoms): 452 to 833 s each on 32 vCPUs (AMD EPYC, Intel Xeon).", "r²SCAN+rVV10 single points with spin in VASP (5 atoms): 726 s on 16 vCPUs (AMD EPYC).", "r²SCAN+rVV10 single points with spin in VASP (5 atoms): 414 s on 8 vCPUs (AMD EPYC).", "a search for other forms with the learned potential PET-MAD (20 atoms): 99 s on 16 vCPUs (Intel Xeon).", "r²SCAN+rVV10 relaxation in VASP (10 atoms): 1,115 s on 32 vCPUs (AMD EPYC).", "r²SCAN+rVV10 single points in VASP (10 atoms): 209 s on 16 vCPUs (AMD EPYC).", "r²SCAN+rVV10 single points in VASP (5 atoms): 122 s on 8 vCPUs (AMD EPYC)."]}